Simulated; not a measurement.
{"formula": "Zr5Pd9P7", "space_group": "Amm2", "property": "surface energy and work function", "of": {"face": "(0 1 1)", "terminations": ["half a plane of P, with Pd at 0.44 Å beneath it as cut", "half a plane of P, with Pd at 0.69 Å beneath it as cut"]}, "method": {"name": "r²SCAN on a slab", "program": "dft", "known_error": "In our r²SCAN tests, work functions were 0.2 eV too low on average and up to 0.7 (37 faces of 16 crystals), and five elements' mean surface energies within 21% of measurement; compounds' are untested."}, "notes": ["The surface stress is rough: in our test on one face of a metal, it went from 0.8 to 1.9 N/m with the mesh and the thickness.", "The cut leaves half of one plane on each side, and a face that ends in a whole plane can have very different values.", "The cut breaks 15.3 Zr–Pd (3.00 to 3.21 Å), 12.5 Pd–P (2.40 to 2.54 Å), 9.6 Pd–Pd (2.87 to 2.99 Å), 7.7 Zr–P (2.60 to 2.81 Å) and 1.9 Zr–Zr (3.45 Å) bonds per nm², besides 3.8 Pd–P (3.20 Å) contacts, for the two new faces together.", "The slab's two sides differ, so its energy and stress are their means, and any pair of numbers is in the order of the terminations.", "The slab is bare and stoichiometric. A learned potential (PET-OMat) chose its cut and starting positions, from which r²SCAN relaxed it, with its middle held. A reconstruction may have been missed, and no other thickness was tried."], "caution": "Some of these results are doubtful; see the notes after them.", "values": {"mean_surface_energy_J_per_m2": 1.49, "work_function_eV": [4.99, 3.9], "mean_tensile_surface_stress_averaged_over_directions_N_per_m": 1.9, "outer_atoms_move_out_from_slab_middle_A": [{"P": -0.06}, {"P": -0.11}]}, "structure": {"cell": {"a": 3.829, "b": 26.478, "c": 6.519}, "sites": [["Zr", "2a", 0, 0, 0], ["Zr", "4d", 0, 0.0888, 0.384], ["Zr", "4e", 0.5, 0.2287, 0.7895], ["Pd", "2b", 0.5, 0, 0.3557], ["Pd", "4d", 0, 0.1393, 0.8316], ["Pd", "4d", 0, 0.1968, 0.459], ["Pd", "4e", 0.5, 0.0586, 0.7331], ["Pd", "4e", 0.5, 0.1581, 0.1754], ["P", "2a", 0, 0, 0.6012], ["P", "4d", 0, 0.214, 0.0758], ["P", "4e", 0.5, 0.0682, 0.0986], ["P", "4e", 0.5, 0.144, 0.5872]], "relaxed_in": "r²SCAN", "starting_structure": "a measured one from the Crystallography Open Database", "slab": {"atoms": 84, "thickness_A": 12.7, "surface_cell": {"a": 7.66, "b": 13.63, "gamma": 90.0}}}, "ground_state": {"method": "r²SCAN", "program": "dft", "energy_above_hull_meV_per_atom": 0, "magnetic_order": "none"}, "notes_on_the_results": {"notes": ["Relaxing forms new Pd–P bonds of 2.38 Å in place of severed ones.", "It moves Pd atoms by up to 1.2 Å, so the values are of a face that has rearranged, and may no longer end as it was cut.", "Another cut of this face gives 1.52 J/m², as the mean of its two sides.", "Another cut of this face gives 1.55 J/m², as the mean of its two sides."]}, "run_times": {"this_property": ["The learned potential PET-OMat, first guess at the structure, which DFT may not use (21 atoms): 9 s on 4 vCPUs (AMD EPYC).", "The learned potential PET-OMat, screening and relaxations of candidate slabs, 3 runs (at most 112 atoms): from 1.7 min (1 face) to 6.7 min (14 faces) on 16 vCPUs (AMD EPYC), summing to 12 min.", "r²SCAN relaxation in a fixed cell, 6 runs (cell with vacuum): from 37 s (21 atoms, 60 k-points, 6 steps) to 4.3 min (105 atoms, 16 k-points, 6 steps) on 16 vCPUs (AMD EPYC), summing to 13 min.", "r²SCAN single point, 11 runs: from 36 s (21 atoms, 135 k-points, cell with vacuum) to 4.8 min (105 atoms, 36 k-points, cell with vacuum) on 16 vCPUs (AMD EPYC), summing to 20 min.", "Together these used 12 vCPU-hours.", "These runs were for 6 cuts of its faces together."]}}